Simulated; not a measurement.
{"material": "amorphous SiO₂/largely crystalline HfO₂ with an oxide layer of 50% Ca and 50% Mg", "family": "dipole layers between amorphous silica and largely crystalline hafnia", "design": {"dopant": "Mg", "codopant": "Ca", "share": 50}, "added_cations_1e14_per_cm2": {"Ca": 3.63, "Mg": 3.63}, "method": "Learned potentials made this structure. NEP89 quenched the two films, and PET-MAD relaxed them, and then, with every mass set to 25 u, melted the middle of the stack at 5000 K, held it at 3200 K for 4.5 ps, cooled it to 1400 K in 9 ps and then to 100 K, and relaxed it. r²SCAN at 500 eV (PAW, Γ point, dipole correction) then relaxed it for up to 12 steps, towards 0.12 eV/Å. Atoms tagged 0 stayed where the potentials put them, and those tagged 2 moved as one body. The undoped stacks' and crystalline oxides' values were calculated beforehand in the DFT code, with the same PAW files. A threshold shift is the vacuum step of a blank, which is the same stack with a layer of HfO₂, less this stack's.", "check_against_measurements": "This method missed its check: for six elements, differences between mean shifts were 0.32 V off, where 0.25 was allowed and predicting no change gives 0.44. That supports a large change's direction, and not its size. The other quantities are unchecked. No measured shift was compared for Ca.", "limits": "There is no silicon channel, gate metal or fixed charge, and the layer was put at the interface by hand. The potentials have no explicit long-range electrostatics. PET-MAD's energies favour large dipoles more than r²SCAN's do, so it probably exaggerates differences between layers. The slab's free faces can set its gap. The melt's height is fixed by an assumed volume for each oxide, which the added thickness mostly repeats.", "note": "This is one small glass. Its step scatters from glass to glass by 0.6 to 1.2 V, depending on the layer, so only the mean of many is a prediction. A state's shares are as the DFT code divides it among the atoms, and another division would give other shares.", "zero_of_the_shifts": "The blank only adds HfO₂ to HfO₂, which should shift nothing, yet its vacuum step lies 0.26 ± 0.05 V from that of the stack with no layer, for an unknown cause. So the zero of these shifts is unsure by about that much, and those from the blank were mostly more negative than the measured ones.", "threshold_shift_of_all_cells_V": {"mean": -0.598, "standard_error": 0.076, "cells": 128, "mean_from_the_stack_with_no_layer": -0.333}, "r2SCAN": {"vacuum_step_hafnia_less_silica_eV": 0.135, "slab_gap_eV": 3.749, "highest_filled_state_shares": {"O": 0.94, "Si": 0.0, "Hf": 0.06, "Ca": 0.0, "Mg": 0.0}, "lowest_empty_state_shares": {"O": 0.67, "Si": 0.26, "Hf": 0.02, "Ca": 0.01, "Mg": 0.05}, "threshold_shift_V": -1.775, "largest_force_left_eV_per_angstrom": 0.123, "dopants": {"Ca": {"effective_coordination_number": 5.04, "oxygen_bond_angstrom": 2.363, "share_of_its_oxygens_on_Si": 0.67, "share_of_its_oxygens_on_Hf": 0.48}, "Mg": {"effective_coordination_number": 4.06, "oxygen_bond_angstrom": 2.031, "share_of_its_oxygens_on_Si": 0.73, "share_of_its_oxygens_on_Hf": 0.4}}, "Si_O_Si_bridges": 40, "oxygens_on_one_Si": 16, "O_O_bonds": 0}, "HSE06_on_that_structure": {"vacuum_step_hafnia_less_silica_eV": 0.055, "slab_gap_eV": 4.759}, "structure_from_the_learned_potentials": {"cell_angstrom": [10.5, 10.5, 28.0], "elements": "O O Si O Si O Si O O O O Si O Si O O Si O O O O O O Si O O O O Si O O O Si Si Si O O Si O O Si O Si O O Si Si O O Si O Si Si O Si Si O O O O O O O O O O O Si O O Si Si O O Hf Hf O O O Hf Hf O O O O Hf Hf O Hf O Hf Hf O O O O O O O Hf Hf O O O O O O O O O Hf Hf O O O Hf Hf O O Hf O Hf O O O O Hf O Hf Hf O Hf Hf O O O O O Hf O Hf O O O Ca Ca O Mg Ca O Mg O Mg O Mg O O O O Ca", "tags": "0000110011101101010100000011000010000101101100111010111101000110010010101112212211121221222121112122111121111221121212222122211122211222121212211111111111111111", "positions_angstrom": [[2.664, 7.051, 7.447], [5.564, 3.476, 7.919], [6.219, 0.589, 6.949], [2.446, 10.055, 8.859], [1.236, 1.919, 11.46], [6.666, 9.874, 10.135], [6.163, 3.412, 6.418], [1.375, 8.033, 5.414], [2.658, 0.218, 14.83], [9.756, 7.358, 9.536], [8.048, 9.395, 12.41], [8.824, 4.387, 7.236], [4.148, 5.948, 11.778], [5.389, 4.97, 11.351], [7.292, 1.156, 8.061], [0.808, 8.902, 10.849], [5.41, 6.345, 5.925], [4.485, 7.113, 9.617], [6.736, 7.254, 5.615], [2.103, 0.608, 11.15], [0.376, 8.959, 7.666], [8.032, 5.595, 7.916], [9.531, 3.603, 8.476], [0.558, 3.048, 8.498], [3.46, 4.846, 8.497], [6.916, 9.828, 6.214], [6.172, 4.502, 12.673], [6.663, 5.589, 10.522], [0.179, 8.973, 6.068], [4.008, 6.889, 5.231], [3.392, 2.081, 8.519], [5.607, 4.732, 5.601], [8.766, 2.145, 11.89], [7.649, 8.38, 6.406], [3.836, 6.4, 8.374], [9.908, 4.815, 6.096], [5.872, 1.86, 5.952], [6.603, 9.44, 11.753], [5.21, 6.528, 7.523], [3.385, 8.805, 11.127], [9.594, 5.498, 15.17], [7.77, 8.082, 8.017], [4.197, 7.644, 11.976], [9.102, 10.045, 9.188], [9.162, 8.438, 5.769], [3.307, 0.58, 7.896], [9.478, 8.594, 8.589], [8.391, 4.692, 14.45], [9.764, 5.15, 16.814], [0.934, 4.253, 5.99], [7.826, 1.75, 13.136], [4.21, 3.451, 8.782], [7.74, 0.374, 9.468], [5.352, 2.041, 14.209], [2.234, 9.659, 10.457], [6.474, 1.002, 13.677], [0.987, 2.714, 5.369], [4.831, 3.69, 10.339], [1.383, 4.032, 7.52], [1.86, 5.415, 5.357], [4.829, 0.07, 7.645], [1.031, 2.835, 10.058], [8.031, 1.603, 10.48], [2.594, 0.757, 6.441], [7.766, 3.491, 6.437], [9.03, 7.045, 15.055], [0.278, 0.039, 5.561], [2.464, 6.873, 5.827], [3.678, 7.76, 13.484], [0.528, 1.597, 7.75], [0.258, 7.252, 10.875], [1.073, 1.298, 6.22], [2.017, 2.662, 12.656], [2.206, 7.184, 15.862], [8.608, 1.903, 18.611], [2.394, 8.806, 22.349], [0.924, 8.809, 20.955], [4.426, 1.558, 16.628], [8.895, 8.817, 20.748], [2.396, 1.804, 22.348], [8.767, 8.659, 18.611], [9.848, 7.232, 12.19], [1.952, 1.963, 18.243], [1.249, 0.057, 22.769], [9.599, 0.044, 19.092], [2.396, 5.302, 22.346], [10.312, 3.555, 21.233], [1.91, 5.048, 17.597], [7.649, 5.307, 22.333], [3.694, 7.054, 22.718], [5.058, 7.056, 21.243], [3.859, 1.852, 18.534], [3.692, 0.055, 22.724], [4.658, 0.026, 19.037], [10.062, 9.858, 14.474], [2.532, 7.069, 18.896], [8.895, 1.806, 20.751], [10.226, 1.398, 11.926], [0.927, 5.304, 20.95], [5.056, 0.056, 21.245], [3.84, 5.471, 18.552], [7.676, 6.956, 18.558], [6.904, 0.004, 14.928], [7.618, 3.71, 18.478], [3.641, 8.81, 20.763], [4.593, 3.618, 19.077], [4.965, 7.062, 19.09], [10.013, 8.685, 16.948], [3.606, 4.244, 14.189], [6.171, 8.807, 20.949], [5.06, 3.555, 21.242], [8.682, 5.305, 18.638], [10.157, 3.609, 19.133], [6.173, 1.804, 20.956], [4.372, 5.266, 16.629], [10.314, 7.056, 21.231], [3.781, 8.698, 18.575], [8.946, 7.059, 22.701], [6.503, 0.054, 22.767], [7.648, 8.807, 22.334], [8.899, 5.308, 20.748], [8.653, 8.917, 15.356], [1.248, 3.556, 22.769], [8.944, 0.059, 22.711], [3.645, 1.803, 20.762], [7.536, 9.244, 17.07], [3.236, 2.061, 14.54], [10.195, 7.088, 19.066], [7.65, 1.805, 22.338], [10.31, 0.059, 21.236], [3.693, 3.552, 22.718], [5.917, 0.055, 16.759], [0.736, 3.308, 17.439], [6.173, 5.307, 20.948], [6.504, 3.56, 22.764], [1.251, 7.053, 22.764], [4.597, 9.024, 16.716], [8.943, 3.558, 22.704], [1.124, 7.419, 17.544], [3.645, 5.302, 20.762], [2.584, 5.178, 15.6], [0.927, 1.807, 20.954], [6.505, 7.058, 22.762], [9.837, 1.946, 16.989], [5.871, 4.273, 14.866], [7.525, 3.753, 9.656], [2.014, 9.226, 17.726], [9.948, 9.27, 12.574], [0.821, 0.182, 16.368], [6.922, 1.114, 18.053], [3.284, 8.759, 15.086], [5.767, 0.132, 12.502], [8.086, 5.188, 12.574], [8.852, 3.706, 11.577], [6.564, 6.774, 9.005], [0.628, 5.253, 14.609], [1.962, 3.029, 15.769], [5.793, 8.05, 11.843], [1.383, 6.178, 10.741], [2.03, 4.998, 12.475]]}, "structure_after_r2SCAN": {"cell_angstrom": [10.5, 10.5, 28.0], "elements": "O O Si O Si O Si O O O O Si O Si O O Si O O O O O O Si O O O O Si O O O Si Si Si O O Si O O Si O Si O O Si Si O O Si O Si Si O Si Si O O O O O O O O O O O Si O O Si Si O O Hf Hf O O O Hf Hf O O O O Hf Hf O Hf O Hf Hf O O O O O O O Hf Hf O O O O O O O O O Hf Hf O O O Hf Hf O O Hf O Hf O O O O Hf O Hf Hf O Hf Hf O O O O O Hf O Hf O O O Ca Ca O Mg Ca O Mg O Mg O Mg O O O O Ca", "tags": "0000110011101101010100000011000010000101101100111010111101000110010010101112212211121221222121112122111121111221121212222122211122211222121212211111111111111111", "positions_angstrom": [[2.664, 7.051, 7.447], [5.564, 3.476, 7.919], [6.219, 0.589, 6.949], [2.446, 10.055, 8.859], [1.162, 1.973, 11.43], [6.812, 9.834, 10.192], [6.163, 3.412, 6.418], [1.375, 8.033, 5.414], [2.466, 0.59, 14.632], [9.731, 7.279, 9.327], [7.832, 9.332, 12.704], [8.824, 4.387, 7.236], [4.045, 6.044, 11.662], [5.326, 5.077, 11.32], [7.292, 1.156, 8.061], [0.697, 8.793, 10.771], [5.41, 6.345, 5.925], [4.423, 7.257, 9.553], [6.736, 7.254, 5.615], [1.852, 0.567, 11.127], [0.376, 8.959, 7.666], [8.032, 5.595, 7.916], [9.531, 3.603, 8.476], [0.558, 3.048, 8.498], [3.46, 4.846, 8.497], [6.916, 9.828, 6.214], [6.133, 4.732, 12.645], [6.566, 5.721, 10.453], [0.179, 8.973, 6.068], [4.008, 6.889, 5.231], [3.392, 2.081, 8.519], [5.607, 4.732, 5.601], [8.689, 2.374, 11.812], [7.649, 8.38, 6.406], [3.836, 6.4, 8.374], [9.908, 4.815, 6.096], [5.872, 1.86, 5.952], [6.515, 9.51, 11.808], [5.21, 6.528, 7.523], [3.251, 8.847, 11.156], [9.544, 6.112, 14.839], [7.77, 8.082, 8.017], [4.074, 7.7, 11.986], [9.13, 10.07, 9.151], [9.162, 8.438, 5.769], [3.307, 0.58, 7.896], [9.464, 8.615, 8.54], [8.294, 5.26, 14.305], [9.726, 6.023, 16.514], [0.934, 4.253, 5.99], [7.65, 2.01, 12.98], [4.21, 3.451, 8.782], [7.786, 0.416, 9.472], [5.108, 2.394, 13.828], [2.087, 9.642, 10.43], [6.24, 1.343, 13.435], [0.987, 2.714, 5.369], [4.826, 3.737, 10.334], [1.383, 4.032, 7.52], [1.86, 5.415, 5.357], [4.829, 0.07, 7.645], [1.057, 2.884, 10.029], [8.042, 1.696, 10.413], [2.594, 0.757, 6.441], [7.766, 3.491, 6.437], [9.131, 7.68, 14.49], [0.278, 0.039, 5.561], [2.464, 6.873, 5.827], [3.536, 7.782, 13.494], [0.528, 1.597, 7.75], [0.168, 7.167, 10.668], [1.073, 1.298, 6.22], [2.042, 2.758, 12.512], [1.889, 7.676, 15.566], [8.392, 2.499, 18.266], [2.108, 9.401, 22.026], [0.638, 9.404, 20.632], [4.234, 2.149, 16.325], [8.608, 9.412, 20.425], [2.11, 2.399, 22.025], [8.499, 9.229, 18.314], [9.598, 7.003, 11.868], [1.737, 2.482, 17.957], [0.962, 0.652, 22.446], [9.359, 0.634, 18.744], [2.109, 5.897, 22.023], [10.026, 4.15, 20.91], [1.778, 5.515, 17.261], [7.363, 5.902, 22.01], [3.407, 7.649, 22.395], [4.772, 7.651, 20.92], [3.635, 2.439, 18.249], [3.406, 0.65, 22.401], [4.405, 0.59, 18.678], [9.798, 10.316, 14.257], [2.228, 7.58, 18.562], [8.609, 2.401, 20.428], [10.148, 1.708, 11.961], [0.641, 5.899, 20.627], [4.77, 0.651, 20.922], [3.61, 6.051, 18.25], [7.425, 7.506, 18.216], [6.602, 0.446, 14.754], [7.456, 4.322, 17.887], [3.354, 9.405, 20.44], [4.368, 4.199, 18.766], [4.672, 7.672, 18.783], [9.682, 9.156, 16.65], [3.488, 4.6, 13.986], [5.884, 9.402, 20.626], [4.773, 4.15, 20.919], [8.482, 5.906, 18.291], [9.919, 4.188, 18.791], [5.886, 2.399, 20.633], [4.221, 5.848, 16.337], [10.028, 7.651, 20.908], [3.403, 9.254, 18.292], [8.659, 7.654, 22.378], [6.216, 0.649, 22.444], [7.361, 9.402, 22.011], [8.612, 5.903, 20.425], [8.314, 9.455, 15.042], [0.962, 4.151, 22.446], [8.658, 0.654, 22.388], [3.358, 2.398, 20.439], [7.233, 9.763, 16.817], [3.085, 2.433, 14.401], [9.917, 7.66, 18.797], [7.364, 2.4, 22.016], [10.024, 0.654, 20.913], [3.406, 4.146, 22.395], [5.643, 0.531, 16.608], [0.569, 3.814, 17.12], [5.886, 5.902, 20.625], [6.217, 4.154, 22.441], [0.965, 7.648, 22.441], [4.306, 9.511, 16.475], [8.657, 4.153, 22.381], [0.782, 7.876, 17.216], [3.358, 5.897, 20.439], [2.474, 5.709, 15.288], [0.64, 2.402, 20.63], [6.218, 7.653, 22.439], [9.622, 2.521, 16.65], [5.734, 4.64, 14.822], [7.45, 3.903, 9.577], [1.665, 9.72, 17.411], [9.742, 8.762, 12.806], [0.518, 0.655, 16.069], [6.688, 1.688, 17.792], [3.068, 9.153, 14.885], [5.683, 0.32, 12.297], [8.047, 5.507, 12.37], [8.734, 3.92, 11.447], [6.423, 7.025, 9.079], [0.53, 5.702, 14.251], [1.73, 3.502, 15.464], [5.654, 8.151, 11.863], [1.35, 6.159, 10.54], [1.914, 5.023, 12.292]]}, "run_times": ["melt and quench of 2 cells with the learned potential PET-MAD, 64 runs (160 atoms): 2,110 to 10,808 s each on 4 vCPUs (AMD EPYC, Intel Xeon).", "r²SCAN relaxation, 128 runs (160 atoms): 82 to 822 s each on 16 vCPUs (AMD EPYC, Intel Xeon).", "HSE06 single point, 4 runs (160 atoms): 378 to 899 s each on 16 vCPUs (AMD EPYC, Intel Xeon)."]}